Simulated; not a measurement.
{"formula": "MgHg4Te5", "space_group": "I-4m2", "property": "phonon spectrum", "method": {"name": "harmonic phonons by finite displacements in r²SCAN+rVV10", "program": "Our DFT code for the forces and phonopy 4.13 for the interpolation, with our own scripts for the force constants and sums", "known_error": "In our tests of r²SCAN, 11 of 136 crystals with a measured structure had an imaginary mode, and in 7 crystals whose lowest mode was at 20i to 73i cm⁻¹, VASP's lay within 9 cm⁻¹ of it."}, "notes": ["The force constants are from frozen waves at 4 distinct wavevectors, on a superlattice that is at least 9 Å across. The softest waves were calculated again with more k-points. One further wave was calculated apart, and the interpolation doesn't use it.", "The band gap in r²SCAN+rVV10 is too small for Born charges, so the LO–TO splitting is left out near Γ, and the top of each band of modes may be too low. So may the highest frequency, and any gap between the bands may be too wide or not be real.", "A negative frequency is an imaginary one.", "Wavevectors q are in the reciprocal axes of the conventional cell.", "The values leave out spin–orbit coupling.", "The remaining notes are on the crystal's structure and ground state.", "With spin–orbit coupling a gap in r²SCAN+rVV10 is usually too narrow, so it needn't be nearer the real one than the gap without."], "caution": "Some of these results are doubtful; see the notes after them.", "values": {"has_imaginary_modes": null, "highest_frequency_cm-1": 274, "optical_frequencies_at_gamma_cm-1": [14, 14, 19, 19, 21, 21, 35, 35, 49, 57, 84, 99, 110, 110, 117, 117, 120, 126, 126, 128, 131, 132, 132, 134, 247, 247, 265], "frequencies_at_zone_boundary_cm-1": {"q = (1/2, 1/2, 0)": [12, 14, 14, 17, 18, 20, 23, 36, 38, 60, 85, 87, 89, 116, 116, 120, 120, 124, 126, 128, 135, 135, 135, 136, 137, 141, 142, 232, 254, 254], "q = (0, 0, 1)": [13, 13, 14, 14, 16, 16, 20, 20, 25, 30, 35, 35, 69, 79, 107, 110, 110, 117, 117, 125, 125, 127, 132, 132, 132, 133, 133, 247, 247, 274], "q = (1/2, 0, 1/2)": [17, 18, 18, 19, 20, 22, 25, 31, 38, 40, 73, 76, 76, 94, 103, 118, 121, 121, 122, 123, 124, 125, 131, 133, 138, 139, 140, 244, 249, 256]}, "dispersion_cm-1": {"(ζ, 0, 0)": {"ζ = 0": [0, 0, 0, 14, 14, 19, 19, 21, 21, 35, 35, 49, 57, 84, 99, 110, 110, 117, 117, 120, 126, 126, 128, 131, 132, 132, 134, 247, 247, 265], "ζ = 1/2*": [17, 18, 19, 20, 20, 20, 26, 31, 38, 40, 73, 76, 76, 94, 103, 118, 121, 121, 122, 122, 124, 125, 131, 133, 138, 139, 140, 245, 249, 256], "ζ = 1": [13, 13, 14, 14, 16, 16, 20, 20, 25, 30, 35, 35, 69, 79, 107, 110, 110, 117, 117, 125, 125, 127, 132, 132, 132, 133, 133, 247, 247, 274]}, "(ζ, ζ, 0)": {"ζ = 0": [0, 0, 0, 14, 14, 19, 19, 21, 21, 35, 35, 49, 57, 84, 99, 110, 110, 117, 117, 120, 126, 126, 128, 131, 132, 132, 134, 247, 247, 265], "ζ = 1/4*": [-22, -14, -5, 23, 26, 27, 39, 39, 42, 60, 65, 71, 78, 88, 105, 119, 120, 120, 123, 126, 127, 128, 128, 131, 132, 137, 138, 242, 252, 254], "ζ = 1/2": [12, 14, 14, 17, 18, 20, 23, 36, 38, 60, 85, 87, 89, 116, 116, 120, 120, 124, 126, 128, 135, 135, 135, 136, 137, 141, 142, 232, 254, 254]}, "(0, 0, ζ)": {"ζ = 0": [0, 0, 0, 14, 14, 19, 19, 21, 21, 35, 35, 49, 57, 84, 99, 110, 110, 117, 117, 120, 126, 126, 128, 131, 132, 132, 134, 247, 247, 265], "ζ = 1/2*": [8, 8, 13, 13, 15, 18, 18, 20, 20, 35, 35, 39, 64, 81, 104, 110, 110, 117, 117, 125, 126, 126, 127, 132, 132, 132, 135, 247, 247, 269], "ζ = 1": [13, 13, 14, 14, 16, 16, 20, 20, 25, 30, 35, 35, 69, 79, 107, 110, 110, 117, 117, 125, 125, 127, 132, 132, 132, 133, 133, 247, 247, 274]}}, "density_of_states": {"bin_width_cm-1": 20, "percent_of_modes": [10, 16, 5, 8, 4, 9, 34, 1, 0, 0, 0, 1, 9, 0], "percent_imaginary": 3.8}, "mean_frequency_cm-1": null, "zero_point_energy_meV_per_atom": null, "vibrational_entropy_J_per_K_mol_atoms": null, "isochoric_heat_capacity_J_per_K_mol_atoms": null}, "structure": {"cell": {"a": 4.612, "c": 32.401}, "sites": [["Mg", "2a", 0, 0, 0], ["Hg", "4e", 0, 0, 0.1996], ["Hg", "4e", 0, 0, 0.401], ["Te", "2c", 0, 0.5, 0.25], ["Te", "4f", 0, 0.5, 0.0481], ["Te", "4f", 0, 0.5, 0.6493]], "relaxed_in": "r²SCAN+rVV10", "starting_structure": "a calculated one from the Materials Project"}, "ground_state": {"method": "r²SCAN+rVV10", "program": "our DFT code", "energy_above_hull_meV_per_atom": 7, "magnetic_order": "none"}, "notes_on_the_results": {"notes": ["With so small a gap the electrons are smeared by 0.15 eV, as a metal's are, which can put some of them across it.", "It isn't settled whether any mode is imaginary. Although no mode is imaginary at the wavevectors that were calculated, the interpolation makes 3.8% of the modes between them imaginary, down to 22i cm⁻¹. Calculated directly at q = (1/3, 1/3, 0), where it gave 20i, the lowest mode is 18 cm⁻¹. At its other dips, calculated directly, the lowest mode is 18 cm⁻¹ at q = (1/6, 1/6, 1).", "The zone's boundary is listed only where a wave doubles the cell. The softest mode there has 78% of its kinetic energy on Hg and 22% on Te. Hg moves furthest.", "The sums over the modes don't count as values, since they need every mode to be real, which is in doubt. With every imaginary mode, which is 3.8% of all, taken as a real one of the same size, the sums over the zone give a mean frequency of 99 cm⁻¹, a zero-point energy of 18.3 meV per atom, and at 298 K an entropy of 52.2 and a heat capacity of 24.3 J/(K·mol of atoms). The lowest gap in the spectrum runs from 142 to 232 cm⁻¹.", "The dispersion's lines are in the reciprocal axes of the conventional cell, and run from Γ up to the wave that doubles the primitive cell. A point with * is interpolated, which is least sure for the lowest branches, and can make a real mode imaginary. On a superlattice under 10 Å across, a low mode with * can be off by half or more, as one was in our test of HfVGe. Here the interpolation may well make the lowest modes too soft. Without the LO–TO splitting, its longitudinal modes may be too low at ζ = 0, and any interpolated point is less sure.", "The remaining notes are on the crystal's structure and ground state.", "In r²SCAN+rVV10, a gap as narrow as this crystal's is often half the real one, or less."]}, "run_times": {"this_property": ["Our DFT code, r²SCAN+rVV10 single point, 2 runs (10 atoms): 53 s (200 k-points) and 1.9 min (240 k-points) on 4 vCPUs (AMD EPYC).", "Our DFT code, r²SCAN+rVV10 single point, 86 runs: from 26 s (10 atoms, 200 k-points) to 6.5 min (60 atoms, 40 k-points) on 16 vCPUs, summing to 2.8 h.", "phonopy, phonon spectrum and thermal properties from given force constants (10 atoms): 2 s on 4 vCPUs (AMD EPYC).", "phonopy, phonon density of states from given force constants (10 atoms): 1 s on 4 vCPUs (AMD EPYC).", "phonopy, phonon dispersion from given force constants (10 atoms): 2 s on 4 vCPUs (AMD EPYC).", "Together these used 45 vCPU-hours."]}}